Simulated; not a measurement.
{"formula": "Rb5Ce2F12", "space_group": "C2/m", "property": "electric field gradients and quadrupole couplings", "method": {"name": "r²SCAN+U (U = 1 eV on Ce)", "program": "dft", "known_error": "In our tests on 74 crystals, none a known magnet or with a U, 83 quadrupole couplings lay typically 10% from the measured ones, but small ones can be far off, and in four salts with nearly degenerate d orbitals Fe's Mössbauer splittings were mostly 1.6 to 3 times too large."}, "notes": ["The gradients are for atoms at rest. Vzz is the tensor's principal value of largest size. A coupling is the size of eQVzz/h, for the isotope's tabulated quadrupole moment Q (Stone, IAEA, INDC(NDS)-0833, 2021). A site's number counts its element's sites in the structure's order.", "Spin–orbit coupling is left out, which can move the gradients at and beside Ce. In our tests it moved some heavy elements' by next to nothing, and Bi's in Bi₂Se₃ by over half.", "The gradients are those of the magnetic state, whose order, uneven filling of the orbitals or slight distortion can give a site a gradient or an asymmetry that the structure's symmetry forbids. Where it makes a site's atoms differ, the largest is given. An NQR line leaves out the hyperfine field of that order, which would split it.", "The remaining notes are on the crystal's structure and ground state.", "r²SCAN+U can choose the wrong magnetic order, or give one to a crystal that really has none."], "caution": "Some of these results are doubtful; see the notes after them.", "structure": {"cell": {"a": 13.808, "b": 8.233, "c": 6.838, "beta": 98.36}, "sites": [["Rb", "2a", 0, 0, 0], ["Rb", "4i", 0.2418, 0, 0.489], ["Rb", "4i", 0.3618, 0, 0.9848], ["Ce", "4h", 0, 0.2516, 0.5], ["F", "4i", 0.067, 0, 0.6432], ["F", "4i", 0.4694, 0, 0.67], ["F", "8j", 0.1023, 0.2052, 0.2739], ["F", "8j", 0.1418, 0.3001, 0.7011]], "relaxed_in": "r²SCAN+U (U = 1 eV on Ce)", "starting_structure": "a calculated one from the Alexandria database"}, "values": {"sites": {"Rb1": {"Vzz_1e21_V_per_m2": -9.62, "asymmetry": 0.14, "Vzz_axis": "at 36° to its shortest bond (to F)", "isotope": "87Rb", "quadrupole_coupling_size_MHz": 31.0, "highest_NQR_line_MHz": 15.6}, "Rb2": {"Vzz_1e21_V_per_m2": -6.47, "asymmetry": 0.93, "Vzz_axis": "towards a neighbouring F", "isotope": "87Rb", "quadrupole_coupling_size_MHz": 20.9, "highest_NQR_line_MHz": 11.9}, "Rb3": {"Vzz_1e21_V_per_m2": 8.92, "asymmetry": 0.74, "Vzz_axis": "at 83° to its shortest bond (to F)", "isotope": "87Rb", "quadrupole_coupling_size_MHz": 28.8, "highest_NQR_line_MHz": 15.7}, "Ce": {"Vzz_1e21_V_per_m2": null}, "F1": {"Vzz_1e21_V_per_m2": 2.53, "asymmetry": 0.57}, "F2": {"Vzz_1e21_V_per_m2": -1.88, "asymmetry": 0.72}, "F3": {"Vzz_1e21_V_per_m2": 2.01, "asymmetry": 0.83}, "F4": {"Vzz_1e21_V_per_m2": 2.09, "asymmetry": 0.99}}}, "ground_state": {"method": "r²SCAN+U", "program": "dft", "energy_above_hull_meV_per_atom": 25, "magnetic_order": "ferromagnetic", "kind_of_order_is_decided_in_this_method": false}, "notes_on_the_results": {"notes": ["In 10²¹ V/m², Vzz comes out as −8.14 (asymmetry 0.41) at Ce. That isn't given as a value, since the f shell may be partly filled, and this calculation can't be relied on for which of its orbitals are filled.", "At F1, F2, F3 and F4, a coarser mesh of k-points may change the gradient by up to a quarter, or by 0.04 × 10²¹ V/m² where it is small.", "Where the asymmetry is near 1, Vzz's sign and axis say little.", "The remaining notes are on the crystal's structure and ground state.", "The magnetic order is undecided, since the lowest states are too close to rank with confidence.", "The electrons with a U may settle in several states, and this is the lowest that a search found in this cell.", "The crystal comes out as a metal with its U, which suits insulators: a U favours moments, and an order of charges or orbitals that would open a gap can be missed."]}, "run_times": {"this_property": ["r²SCAN+U single point with electric field gradients, 2 runs (19 atoms, spin-polarised): 88 s (252 k-points) and 2.2 min (512 k-points) on 16 vCPUs."]}}